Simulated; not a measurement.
{"formula": "Rb2K(CO3)2", "space_group": "C2/m", "property": "Bader charges", "method": {"name": "r²SCAN, with Bader's analysis of the density", "program": "our DFT code", "known_error": "In our tests on over 100 crystals, our DFT code's and VASP's mean charges of an element differed by 0.01 e in the median, and by about 0.3 e at most, in perchlorates, where our DFT code's match a calculation with all the electrons."}, "notes": ["A Bader charge is not an oxidation state: in a salt it's usually smaller, and in an alloy it also counts how the atoms share the space.", "Our own script averages the atoms' charges, and gives any maximum of the density on a bond between two like atoms of a non-metal or metalloid to those atoms.", "Electrons between the atoms, as in an electride, count as an atom's unless the density has a maximum there.", "The remaining notes are on the crystal's structure and ground state.", "r²SCAN can give a metal moments that are too large, or that the real one lacks, and can choose the wrong order."], "caution": "The crystal's structure or ground state is in some doubt; see the notes after the results.", "structure": {"cell": {"a": 10.386, "b": 5.725, "c": 7.289, "beta": 121.59}, "sites": [["Rb", "4i", 0.2032, 0, 0.6797], ["K", "2a", 0, 0, 0], ["C", "4i", 0.4474, 0, 0.252], ["O", "4i", 0.3053, 0, 0.1769], ["O", "8j", 0.0188, 0.3064, 0.288]], "relaxed_in": "r²SCAN", "starting_structure": "a calculated one from the Alexandria database"}, "values": {"mean_charges_e": {"Rb": 0.89, "K": 0.88, "C": 2.38, "O": -1.24}, "mean_basin_volumes_Å3": {"Rb": 26.2, "K": 19.4, "C": 3.2, "O": 17.6}}, "ground_state": {"method": "r²SCAN", "program": "our DFT code", "energy_above_hull_meV_per_atom": 21, "magnetic_order": "ferromagnetic", "kind_of_order_is_decided_in_this_method": false}, "notes_on_the_results": {"notes": ["The remaining notes are on the crystal's structure and ground state.", "The magnetic order is undecided, since a rougher run with opposed spins, which are slight within the atomic spheres, ended near or below parallel spins and wasn't followed up.", "The ground state's Fermi level lies about 0.1 eV above a gap of about 0.6 eV, with 1 electron between them for every 11 atoms, and about 0.1 eV below a gap of about 4.8 eV, with 1 hole between them for every 11 atoms. The crystal's carriers and moments are those of holes in its anions' p bands. A functional without exact exchange spreads such holes too far, and so can a hybrid on the same symmetric structure. A real crystal would probably trap them, on single anions or in bonds between two, and not be a magnetic metal."]}, "run_times": {"this_property": ["Our DFT code, r²SCAN single point with Bader charges (11 atoms, 480 k-points, spin-polarised): 37 s on 16 vCPUs (Intel Xeon)."]}}